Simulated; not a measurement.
{"formula": "Zr5Ge3B", "space_group": "P6_3/mcm", "property": "electric field gradients and quadrupole couplings", "method": {"name": "r²SCAN", "program": "dft", "known_error": "In our tests on 74 crystals, 83 quadrupole couplings of various elements lay typically 10% from the measured ones, and within 25% four times in five, though small ones can be far off."}, "notes": ["The gradients are for atoms at rest. Vzz is the tensor's principal value of largest size. A coupling is the size of eQVzz/h, for the isotope's tabulated quadrupole moment Q (Stone, IAEA, INDC(NDS)-0833, 2021). A site's number counts its element's sites in the structure's order."], "caution": "Some of these results are doubtful; see the notes after them.", "values": {"sites": {"Zr1": {"Vzz_1e21_V_per_m2": null}, "Zr2": {"Vzz_1e21_V_per_m2": -4.87, "asymmetry": 0.02, "isotope": "91Zr", "quadrupole_coupling_size_MHz": 20.7, "highest_NQR_line_MHz": 6.22}, "Ge": {"Vzz_1e21_V_per_m2": -7.66, "asymmetry": 0.99, "isotope": "73Ge", "quadrupole_coupling_size_MHz": 36.3, "highest_NQR_line_MHz": 5.54}, "B": {"Vzz_1e21_V_per_m2": 0.58, "asymmetry": 0.0, "Vzz_axis": "along c", "isotope": "11B", "quadrupole_coupling_size_MHz": 0.57, "highest_NQR_line_MHz": 0.285}}}, "structure": {"cell": {"a": 8.132, "c": 5.669}, "sites": [["Zr", "4d", "1/3", "2/3", 0], ["Zr", "6g", 0.2406, 0, 0.25], ["Ge", "6g", 0.6038, 0, 0.25], ["B", "2b", 0, 0, 0]], "relaxed_in": "r²SCAN", "starting_structure": "a guess, made by putting other elements into another crystal's structure, and relaxing or resizing it with learned potentials"}, "ground_state": {"method": "r²SCAN", "program": "dft", "energy_above_hull_meV_per_atom": 20, "magnetic_order": "none"}, "notes_on_the_results": {"notes": ["In 10²¹ V/m², Vzz comes out as −0.97 (asymmetry 0.00) at Zr1. That isn't given as a value, since it changes much with the k-points.", "By Löwdin's projections, B's p orbital along the axis of Vzz holds 0.78 electrons, and the two across it 0.90 each on average. These counts move charge from anions to cations, so they compare only between sites with like neighbours, and to about 0.03 electron. In our tests an imbalance of under 0.2 electron followed the gradient poorly.", "At Zr2 and Ge, a coarser mesh of k-points may change the gradient by up to a quarter, or by 0.04 × 10²¹ V/m² where it is small.", "Where the asymmetry is near 1, Vzz's sign and axis say little."]}, "run_times": {"this_property": ["r²SCAN single point with electric field gradients (18 atoms, 704 k-points): 16 s on 16 vCPUs (AMD EPYC).", "r²SCAN single point with electric field gradients (18 atoms, 324 k-points): 31 s on 4 vCPUs (AMD EPYC).", "r²SCAN single point (18 atoms, 324 k-points): 46 s on 4 vCPUs (AMD EPYC).", "Together these used 9.4 vCPU-minutes."]}}